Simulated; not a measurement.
{"formula": "BiNbNiSe3", "space_group": "P2_1/m", "property": "relaxed structure and formation energy", "method": {"name": "r²SCAN", "program": "our DFT code", "known_error": "On compounds other than oxides and halides in our tests, it missed measured formation enthalpies by 0.06 eV per atom and volumes by 1.6% on average. Its competing phases and elements may have used any of our builds. Put on one zero, their energies agreed within 0.13 meV per atom in nine of ten, but about one magnetic run in fifty ended in another state."}, "notes": ["A learned potential took the relaxation's first steps, and DFT finished it. No distortion of lower symmetry was looked for, except any that an order of spins or orbitals brings, so the crystal may be unstable against one.", "The values with spin–orbit coupling rest on a further run, with no atom moved. All the others leave it out. In our tests on six compounds, our DFT code and VASP differed by 0.01 eV per atom on average in the coupling's effect on the formation energy.", "The hull is built from a list of measured and predicted phases of these elements, in the same method. Most of those were relaxed by a learned potential and then loosely by DFT, which in a few left the potential's cell as it was.", "In our tests the cohesive energies of 22 transition metals missed by 0.4 eV per atom on average, and a compound carries its elements' errors in proportion.", "Without spin–orbit coupling, which lowers free atoms of Tl, Pb, Bi and Po, the cohesive energy is too high.", "The states at the Fermi level are averaged over about 0.1 eV.", "A label such as Se1 counts that element's sites, in the structure's order.", "Our list of phases has no other structure of this formula, so none was compared."], "values": {"formation_energy_eV_per_atom": -0.555, "energy_above_hull_meV_per_atom": 90, "cohesive_energy_eV_per_atom": 4.05, "band_gap_eV": 0.0, "states_at_fermi_level_per_eV_per_atom": 0.38, "unenhanced_sommerfeld_coefficient_mJ_per_K2_per_mol_of_atoms": 0.9, "density_g_per_cm3": 6.79, "volume_Å3_per_atom": 24.34, "magnetic_order": "none", "formation_energy_with_spin_orbit_eV_per_atom": -0.568, "band_gap_with_spin_orbit_eV": 0.0, "states_at_fermi_level_with_spin_orbit_per_eV_per_atom": 0.4, "dimensions_of_bonding": 3, "is_polar": false, "nearest_neighbours_Å": {"Ni–Se": 2.35, "Nb–Se": 2.51, "Bi–Bi": 3.05}, "neighbours": {"Bi": "4 Bi (2 at 3.05 and 2 at 3.57 Å) and 4 Se (2 at 3.25 and 2 at 3.50 Å) [1 more Se at 3.76 Å]", "Ni": "4 Se (1 at 2.35, 1 at 2.37 and 2 at 2.38 Å), 2 Ni at 2.65 Å and 2 Nb at 2.72 Å [NiSe₄ tetrahedron, angles 97 to 118°]", "Nb": "6 Se at 2.51 to 2.73 Å, 2 Ni at 2.72 Å and 2 Nb at 3.57 Å [NbSe₆ octahedron, angles 76 to 106°]", "Se1": "1 Ni at 2.35 Å and 2 Nb at 2.55 Å", "Se2": "3 Ni (1 at 2.37 and 2 at 2.38 Å), 1 Nb at 2.51 Å and 2 Bi at 3.50 Å", "Se3": "3 Nb (2 at 2.71 and 1 at 2.73 Å) and 2 Bi at 3.25 Å"}, "lowest_mixture_of_other_formulas": [{"formula": "NiNb4Se8", "space_group": "P6_3/mmc", "share_of_atoms": 0.542, "formation_energy_eV_per_atom": -0.954, "structure_is_from": "the Materials Project"}, {"formula": "Ni3Bi2Se2", "space_group": "C2/m", "share_of_atoms": 0.292, "formation_energy_eV_per_atom": -0.235, "structure_is_from": "the Materials Project"}, {"formula": "Bi2Se3", "space_group": "R-3m", "share_of_atoms": 0.139, "formation_energy_eV_per_atom": -0.431, "structure_is_from": "the Materials Project"}, {"formula": "Bi", "share_of_atoms": 0.028}], "energy_above_that_mixture_meV_per_atom": 90}, "structure": {"cell": {"a": 9.141, "b": 3.565, "c": 9.887, "beta": 115}, "sites": [["Bi", "2e", 0.0179, 0.25, 0.3831], ["Ni", "2e", 0.4748, 0.25, 0.0871], ["Nb", "2e", 0.534, 0.25, 0.7087], ["Se", "2e", 0.2557, 0.25, 0.1524], ["Se", "2e", 0.3358, 0.25, 0.8233], ["Se", "2e", 0.6546, 0.25, 0.4987]], "relaxed_in": "r²SCAN", "before_relaxation": {"source": "a calculated one from the Alexandria database", "space_group": "P2_1/m", "cell": {"a": 9.065, "b": 3.576, "c": 9.991, "beta": 114.34}, "sites": [["Bi", "2e", 0.0223, 0.25, 0.3837], ["Ni", "2e", 0.4746, 0.25, 0.0863], ["Nb", "2e", 0.5336, 0.25, 0.7087], ["Se", "2e", 0.253, 0.25, 0.1558], ["Se", "2e", 0.3315, 0.25, 0.8241], ["Se", "2e", 0.6551, 0.25, 0.4983]]}}, "notes_on_the_results": {"notes": ["Through its 4 Se, Bi shares edges with 2 Bi, 1 Ni and 1 Nb, and corners with 4 Ni and 6 Nb. Through its 4 Se, Ni shares edges with 1 Bi, 2 Ni and 2 Nb, and corners with 4 Bi, 2 Ni (Ni–Se–Ni 97°) and 1 Nb. Through its 6 Se, Nb shares edges with 1 Bi, 2 Ni and 4 Nb, and corners with 6 Bi and 1 Ni.", "The formation energy is relative to rhombohedral Bi, ferromagnetic fcc Ni, bcc Nb and trigonal Se.", "No lower state came from starting with parallel or opposed spins."]}, "run_times": {"relaxation_and_ground_state": ["The learned potential PET-OMat, first guess at the structure, which DFT may not use (12 atoms): 12 s on 4 vCPUs (AMD EPYC).", "Our DFT code, r²SCAN single point, 5 runs (12 atoms): from 23 s (120 k-points, light settings) to 30 s (40 k-points, spin-polarised) on 4 vCPUs (Intel Xeon), summing to 2.1 min.", "Our DFT code, r²SCAN single point, 8 runs (spin-polarised, light settings): from 11 s (12 atoms, 120 k-points) to 47 s (24 atoms, 60 k-points) on 16 vCPUs, summing to 3.1 min.", "Our DFT code, r²SCAN relaxation, 2 runs (12 atoms): 30 s (144 k-points, 11 steps) and 67 s (294 k-points, 8 steps) on 16 vCPUs.", "Our DFT code, r²SCAN single point with band energies (12 atoms, 168 k-points, bands at 232 k-points): 12 s on 16 vCPUs (AMD EPYC).", "Our DFT code, r²SCAN single point with density of states (12 atoms, 72 k-points, 576-point k-mesh for the density of states): 19 s on 16 vCPUs (AMD EPYC).", "Our DFT code, r²SCAN+SOC single point with density of states (12 atoms, 72 k-points, 576-point k-mesh for the density of states): 37 s on 16 vCPUs (AMD EPYC).", "Together these used 1.7 vCPU-hours."]}}